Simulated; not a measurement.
{"formula": "Cs2KCrF6", "space_group": "Fm-3m", "property": "dielectric response", "method": {"name": "r²SCAN+U (U = 1 eV on Cr) finite displacements for the vibrations and the Born charges, by forces and Berry phases, and HSE06 perturbation theory for the electronic permittivity, at 0 K, in its magnetic order", "program": "dft", "known_error": "In our tests of this method on magnetic insulators in which HSE06 gave a value, most of them with a U, the electronic permittivity was typically 5% from the measured one (12 crystals, whose mean errors reached 10%), and the static one typically 7% (15, many measured at room temperature, whose mean errors reached 21%)."}, "notes": ["Perturbation theory here doesn't take r²SCAN with spin, so the electronic permittivity is HSE06's, on the same structure.", "The indices and the reflectance, at normal incidence, hold well below the gap and above the vibrations, and the polarisability is by Clausius and Mossotti's relation.", "Tensors have x along a and y in the plane of a and b, and a Born tensor is that of the atom at its site's listed position, with a row for each direction of the field.", "The listed frequencies are harmonic, at Γ and transverse, with each degenerate set given once. Stability away from Γ wasn't calculated.", "The remaining notes are on the crystal's structure and ground state.", "In our tests on five chlorides and bromides, the gap in r²SCAN with a U was up to 1.5 eV too narrow. We have tested no fluoride, whose gap may be several eV too narrow.", "r²SCAN+U can choose the wrong magnetic order, or give one to a crystal that really has none."], "caution": "The crystal's structure or ground state is in some doubt; see the notes after the results.", "values": {"static_permittivity": 6.33, "electronic_permittivity": 2.25, "ionic_permittivity": 4.08, "refractive_index": 1.5, "principal_refractive_indices": [1.499, 1.499, 1.499], "birefringence": 0.0, "reflectance_below_the_gap": 0.04, "electronic_polarisability_Å3_per_formula_unit": 12.7, "static_permittivity_tensor": [[6.33, 0, 0], [0, 6.33, 0], [0, 0, 6.33]], "electronic_permittivity_tensor": [[2.25, 0, 0], [0, 2.25, 0], [0, 0, 2.25]], "born_charges_e": [{"site": "Cs", "mean": 1.34}, {"site": "K", "mean": 1.31}, {"site": "Cr", "mean": 2.91}, {"site": "F", "mean": -1.15, "tensor": [[-1.67, 0, 0], [0, -0.89, 0], [0, 0, -0.89]]}], "infrared_active_frequencies_cm-1": [88, 165, 290, 504], "permittivity_that_each_adds": [2.33, 1.18, 0.06, 0.52], "other_optical_frequencies_cm-1": [67, 79, 190, 239, 429, 528], "highest_polar_longitudinal_frequency_cm-1": 565}, "structure": {"cell": {"a": 8.994}, "sites": [["Cs", "8c", 0.25, 0.25, 0.25], ["K", "4a", 0, 0, 0], ["Cr", "4b", 0.5, 0.5, 0.5], ["F", "24e", 0.2861, 0, 0]], "relaxed_in": "r²SCAN+U (U = 1 eV on Cr)", "starting_structure": "a measured one from the Crystallography Open Database"}, "ground_state": {"method": "r²SCAN+U", "program": "dft", "energy_above_hull_meV_per_atom": 0, "magnetic_order": "ferromagnetic", "kind_of_order_is_decided_in_this_method": false}, "notes_on_the_results": {"notes": ["Of the 4.08 that the ions add to the mean permittivity, 2.33 comes from the vibration at 88 cm⁻¹ (kinetic energy 44% Cs, 32% F, 14% Cr and 10% K), 1.18 from that at 165 cm⁻¹ (78% K and 20% F) and 0.52 from that at 504 cm⁻¹ (52% F and 48% Cr). The polar vibrations' mean frequency, weighted by what each adds and taken over inverse squares, is 108 cm⁻¹.", "The lowest optical vibration's kinetic energy is 100% Cs, and the highest one's 100% F.", "The structure's symmetry forbids piezoelectricity.", "For comparison, the crystal was relaxed again and calculated wholly in PBEsol, with a U of 2.8 eV on Cr. Its volume there is 1.3% smaller. Its gap on the k-mesh is then 3.74 eV. That gives a mean electronic permittivity of 2.44 and a static one of 7.58, with the lowest vibration at 62 cm⁻¹. That relaxation, and any run in PBEsol with phonons or Berry phases, count in this record's times, but not in its values.", "The remaining notes are on the crystal's structure and ground state.", "The magnetic order is undecided, since the lowest states are too close to rank with confidence."]}, "run_times": {"this_property": ["r²SCAN+U finite-difference Γ-point phonons with their ground state (10 atoms, 4×4×4 k-mesh, spin-polarised): 23 s on 16 vCPUs (AMD EPYC).", "r²SCAN+U single point with Berry-phase polarisation, 7 runs (10 atoms, 4×4×4 k-mesh, spin-polarised): 11 to 19 s each on 4 vCPUs, summing to 1.7 min.", "HSE06 single point (10 atoms, 16 k-points, spin-polarised): 15 s on 16 vCPUs (Intel Xeon).", "HSE06 DFPT permittivity and Born charges with their ground state (10 atoms, 16 k-points, further k-points of its own for the field's response, spin-polarised): 73 s on 16 vCPUs (AMD EPYC).", "PBEsol+U single point, 2 runs (10 atoms, spin-polarised): 6 s (4×4×4 k-mesh) and 13 s (6×6×6 k-mesh) on 4 vCPUs (AMD EPYC).", "PBEsol+U relaxation (10 atoms, 4×4×4 k-mesh, spin-polarised, 5 steps): 8 s on 4 vCPUs (AMD EPYC).", "PBEsol+U single point with band energies, 3 runs (10 atoms, 6×6×6 k-mesh, spin-polarised): from 13 s (bands at 17 k-points) to 15 s (bands at 32 k-points) on 4 vCPUs (AMD EPYC), summing to 41 s.", "PBEsol+U DFPT Γ-point phonons, permittivity and Born charges with their ground state (10 atoms, 4×4×4 k-mesh, further k-points of its own for the field's response, spin-polarised): 57 s on 16 vCPUs (Intel Xeon).", "Together these used 56 vCPU-minutes."]}}